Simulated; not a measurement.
{"formula": "Hf5Cu3", "space_group": "P4/mmm", "property": "electric field gradients and quadrupole couplings", "method": {"name": "r²SCAN", "program": "dft", "known_error": "In our tests on 74 crystals, none a known magnet or with a U, 83 quadrupole couplings lay typically 10% from the measured ones, but small ones can be far off, and in four salts with nearly degenerate d orbitals Fe's Mössbauer splittings were mostly 1.6 to 3 times too large."}, "notes": ["The gradients are for atoms at rest. Vzz is the tensor's principal value of largest size. A coupling is the size of eQVzz/h, for the isotope's tabulated quadrupole moment Q (Stone, IAEA, INDC(NDS)-0833, 2021). A site's number counts its element's sites in the structure's order.", "Spin–orbit coupling is left out, which can move the gradients at and beside Hf. In our tests it moved some heavy elements' by next to nothing, and Bi's in Bi₂Se₃ by over half.", "The gradients are those of the magnetic state, whose order, uneven filling of the orbitals or slight distortion can give a site a gradient or an asymmetry that the structure's symmetry forbids. Where it makes a site's atoms differ, the largest is given. An NQR line leaves out the hyperfine field of that order, which would split it."], "caution": "Some of these results are doubtful; see the notes after them.", "values": {"sites": {"Hf1": {"Vzz_1e21_V_per_m2": 3.23, "asymmetry": 0.0, "isotope": "177Hf", "quadrupole_coupling_size_MHz": 263, "highest_NQR_line_MHz": 56.3}, "Hf2": {"Vzz_1e21_V_per_m2": -3.19, "asymmetry": 0.0, "isotope": "177Hf", "quadrupole_coupling_size_MHz": 260, "highest_NQR_line_MHz": 55.6}, "Hf3": {"Vzz_1e21_V_per_m2": -0.55, "asymmetry": 0.0, "isotope": "177Hf", "quadrupole_coupling_size_MHz": 44.6, "highest_NQR_line_MHz": 9.55}, "Cu1": {"Vzz_1e21_V_per_m2": -4.66, "asymmetry": 0.0, "Vzz_axis": "along c", "isotope": "63Cu", "quadrupole_coupling_size_MHz": 24.8, "highest_NQR_line_MHz": 12.4}, "Cu2": {"Vzz_1e21_V_per_m2": -2.96, "asymmetry": 0.0, "Vzz_axis": "along c", "isotope": "63Cu", "quadrupole_coupling_size_MHz": 15.7, "highest_NQR_line_MHz": 7.87}}}, "structure": {"cell": {"a": 3.162, "c": 14.477}, "sites": [["Hf", "1a", 0, 0, 0], ["Hf", "2g", 0, 0, 0.2355], ["Hf", "2h", 0.5, 0.5, 0.3799], ["Cu", "1b", 0, 0, 0.5], ["Cu", "2h", 0.5, 0.5, 0.1124]], "relaxed_in": "r²SCAN", "starting_structure": "a calculated one from the Alexandria database"}, "ground_state": {"method": "r²SCAN", "program": "dft", "energy_above_hull_meV_per_atom": 33, "magnetic_order": "ferromagnetic", "kind_of_order_is_decided_in_this_method": false}, "notes_on_the_results": {"notes": ["By Löwdin's projections, Cu1's d orbitals hold 9.66 electrons, and dxy + dx²−y² − (dxz + dyz)/2 − dz² is −0.02, with z along the axis of Vzz; Cu2's d orbitals hold 9.65 electrons, and dxy + dx²−y² − (dxz + dyz)/2 − dz² is −0.02, with z along the axis of Vzz. These counts move charge from anions to cations, so they compare only between sites with like neighbours, and to about 0.03 electron. A positive imbalance makes Vzz more positive, but uneven p orbitals, which aren't counted, often outweigh it.", "At Hf1, Hf2 and Hf3, a coarser mesh of k-points may change the gradient by up to a quarter, or by 0.04 × 10²¹ V/m² where it is small.", "The remaining notes are on the crystal's structure and ground state.", "The magnetic order is undecided, since the lowest states are too close to rank with confidence. DFT often gives a metal weak moments that the real one lacks, so this one's may not be real."]}, "run_times": {"this_property": ["r²SCAN single point with electric field gradients, 2 runs (8 atoms, spin-polarised): 59 s (1,176 k-points) and 2.8 min (2,592 k-points) on 16 vCPUs (Intel Xeon).", "r²SCAN single point (8 atoms, 676 k-points, spin-polarised): 3.6 min on 4 vCPUs (Intel Xeon).", "Together these used 76 vCPU-minutes."]}}